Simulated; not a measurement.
{"formula": "Cd4Te3O11(TeO3)", "space_group": "P-1", "property": "relaxed structure and formation energy", "method": {"name": "r²SCAN", "program": "our DFT code", "known_error": "On oxides and halides in our tests, it missed measured formation enthalpies by 0.07 eV per atom and volumes by 1% on average. Its competing phases and elements may have used any of our builds. Put on one zero, their energies agreed within 0.13 meV per atom in nine of ten, but about one magnetic run in fifty ended in another state."}, "notes": ["A learned potential took the relaxation's first steps, and DFT finished it. No distortion of lower symmetry was looked for, except any that an order of spins or orbitals brings, so the crystal may be unstable against one.", "The values with spin–orbit coupling rest on a further run, with no atom moved. All the others leave it out. In our tests on six compounds, our DFT code and VASP differed by 0.01 eV per atom on average in the coupling's effect on the formation energy.", "The hull is built from a list of measured and predicted phases of these elements, in the same method. Most of those were relaxed by a learned potential and then loosely by DFT, which in a few left the potential's cell as it was.", "A label such as Cd1 counts that element's sites, in the structure's order.", "The formation energy is relative to hcp Cd, trigonal Te and O₂ molecules.", "Our list of phases has no other structure of this formula, so none was compared.", "The gap in r²SCAN is typically 20 to 30% too narrow, by our tests."], "values": {"formation_energy_eV_per_atom": -1.224, "energy_above_hull_meV_per_atom": 0, "cohesive_energy_eV_per_atom": 3.64, "band_gap_eV": 2.57, "gap_is_direct": false, "least_direct_gap_eV": 2.58, "density_g_per_cm3": 6.59, "volume_Å3_per_atom": 13.55, "magnetic_order": "none", "formation_energy_with_spin_orbit_eV_per_atom": -1.211, "band_gap_with_spin_orbit_eV": 2.57, "least_direct_gap_with_spin_orbit_eV": 2.58, "dimensions_of_bonding": 3, "is_polar": false, "nearest_neighbours_Å": {"Te–O": 1.86, "Cd–O": 2.15}, "neighbours": {"Cd1": "8 O (2 at 2.15, 4 at 2.41 to 2.42 and 2 at 2.90 Å, the nearest two 180° apart)", "Cd2": "6 O (2 at 2.25, 2 at 2.26 and 2 at 2.27 Å) [CdO₆ octahedron, angles 77 to 103°]", "Cd3": "7 O at 2.21 to 2.58 Å", "Cd4": "7 O (6 at 2.22 to 2.43 and 1 at 2.96 Å)", "Cd5": "8 O at 2.33 to 2.61 Å", "Te1 and Te4": "3 O at 1.86 to 1.93 Å [distorted TeO₃ trigonal pyramid]", "Te2 and Te3": "6 O at 1.87 to 2.06 Å [TeO₆ octahedron, uneven bonds, angles 83 to 103°]", "O1, O3, O6, O9, O11 and O14": "1 Te at 1.86 to 1.93 Å and 3 Cd at 2.15 to 2.58 Å", "O2, O5 and O13": "1 Te at 1.87 to 1.91 Å and 2 Cd at 2.22 to 2.43 Å", "O4": "2 Te at 1.95 Å (142° apart) and 1 Cd at 2.90 Å", "O7 and O12": "2 Te at 1.93 to 2.06 Å (141° apart)", "O8": "1 Te at 1.91 Å and 2 Cd at 2.23 and 2.50 Å", "O10": "2 Te at 1.93 and 1.94 Å (151° apart) and 2 Cd at 2.61 and 2.96 Å"}, "shortest_distances_of_other_pairs_Å": {"Cd–Cd": 3.53}, "lowest_mixture_of_other_formulas": [{"formula": "Cd2Te3O9", "space_group": "P2_1/c", "share_of_atoms": 0.636, "formation_energy_eV_per_atom": -1.188, "structure_is_from": "the Materials Project"}, {"formula": "Cd3TeO6", "space_group": "R-3", "share_of_atoms": 0.227, "formation_energy_eV_per_atom": -1.315, "structure_is_from": "OQMD"}, {"formula": "CdTeO4", "space_group": "Pbcn", "share_of_atoms": 0.136, "formation_energy_eV_per_atom": -1.19, "structure_is_by_analogy": true}], "energy_above_that_mixture_meV_per_atom": -7}, "measured": ["Measured at an unlisted temperature: a = 7.433 Å, b = 8.335 Å, c = 9.990 Å, α = 87.01°, β = 78.84° and γ = 77.21° (Solid State Sciences 6, 29, 2004; COD 1536333). The relaxed volume is 0.7% larger. In the measured cell, the relaxed fractional coordinates put every atom within 0.03 Å of its measured place.", "Measured: volume 13.46 Å³/atom (diffraction)."], "structure": {"cell": {"a": 7.446, "b": 8.353, "c": 10.022, "alpha": 87.05, "beta": 78.87, "gamma": 77.19}, "sites": [["Cd", "1a", 0, 0, 0], ["Cd", "1d", 0.5, 0, 0], ["Cd", "2i", 0.1901, 0.347, 0.8917], ["Cd", "2i", 0.2567, 0.4908, 0.4921], ["Cd", "2i", 0.3082, 0.6252, 0.1131], ["Te", "2i", 0.042, 0.1673, 0.6462], ["Te", "2i", 0.1198, 0.2695, 0.2337], ["Te", "2i", 0.3762, 0.7237, 0.7732], ["Te", "2i", 0.44, 0.8986, 0.3488], ["O", "2i", 0.0036, 0.8213, 0.1621], ["O", "2i", 0.043, 0.3551, 0.4103], ["O", "2i", 0.0623, 0.4647, 0.1331], ["O", "2i", 0.1144, 0.8036, 0.7561], ["O", "2i", 0.1999, 0.6917, 0.342], ["O", "2i", 0.206, 0.1538, 0.067], ["O", "2i", 0.2114, 0.0512, 0.3253], ["O", "2i", 0.2308, 0.2896, 0.6443], ["O", "2i", 0.3181, 0.8456, 0.9353], ["O", "2i", 0.3588, 0.3319, 0.2229], ["O", "2i", 0.3673, 0.5322, 0.8882], ["O", "2i", 0.4113, 0.9368, 0.6678], ["O", "2i", 0.43, 0.6125, 0.6083], ["O", "2i", 0.4958, 0.1831, 0.827]], "relaxed_in": "r²SCAN", "before_relaxation": {"source": "a measured one from the Crystallography Open Database", "space_group": "P-1", "cell": {"a": 7.433, "b": 8.335, "c": 9.99, "alpha": 87.01, "beta": 78.84, "gamma": 77.21}, "sites": [["Cd", "1a", 0, 0, 0], ["Cd", "1d", 0.5, 0, 0], ["Cd", "2i", 0.1904, 0.3477, 0.8903], ["Cd", "2i", 0.2567, 0.4907, 0.4915], ["Cd", "2i", 0.3085, 0.6254, 0.1139], ["Te", "2i", 0.0426, 0.1652, 0.6458], ["Te", "2i", 0.1197, 0.2694, 0.234], ["Te", "2i", 0.3763, 0.7242, 0.7724], ["Te", "2i", 0.4392, 0.8986, 0.3501], ["O", "2i", 0.0021, 0.8224, 0.1625], ["O", "2i", 0.0416, 0.3547, 0.4102], ["O", "2i", 0.0624, 0.4647, 0.1332], ["O", "2i", 0.1152, 0.8039, 0.7569], ["O", "2i", 0.1995, 0.6947, 0.3434], ["O", "2i", 0.2069, 0.1542, 0.0675], ["O", "2i", 0.2101, 0.052, 0.3266], ["O", "2i", 0.2308, 0.2885, 0.6424], ["O", "2i", 0.3191, 0.846, 0.9347], ["O", "2i", 0.3589, 0.3311, 0.2253], ["O", "2i", 0.3683, 0.5326, 0.8874], ["O", "2i", 0.4107, 0.9369, 0.6661], ["O", "2i", 0.4297, 0.6127, 0.6071], ["O", "2i", 0.4953, 0.1832, 0.826]]}}, "notes_on_the_results": {"notes": ["Through its 6 to 8 O, each Cd shares edges with 3 to 7 Cd and 0 to 4 Te, and corners with 0 to 1 Cd and 1 to 6 Te. Through its 3 O, Te1 shares edges with 2 Cd, and corners with 3 Cd. Through their 6 O, Te2 and Te3 each share edges with 4 Cd, and corners with 3 Cd and 3 Te (Te–O–Te 141 to 151°). Through its 3 O, Te4 shares corners with 3 Cd and 2 Te (Te–O–Te 141°).", "The relaxed crystal is itself among the listed phases, one from the Materials Project, and the Materials Project or the COD lists a sample in its space group.", "No moments survive from a start with parallel spins.", "The band gap is indirect, from the zone-boundary point k = (0, 0, 0.5) to the zone-boundary point k = (0, 0.5, 0). The least direct gap lies at the zone-boundary point k = (0, 0.5, 0). Here k is in the reciprocal axes of the conventional cell."]}, "run_times": {"relaxation_and_ground_state": ["The learned potential PET-MAD, first guess at the structure, which DFT may not use (44 atoms): 22 s on 4 vCPUs (AMD EPYC).", "Our DFT code, r²SCAN single point, 3 runs (44 atoms): from 8 s (12 k-points) to 26 s (75 k-points) on 16 vCPUs (AMD EPYC), summing to 53 s.", "Our DFT code, r²SCAN relaxation (44 atoms, 18 k-points, 8 steps): 26 s on 16 vCPUs (AMD EPYC).", "Our DFT code, r²SCAN single point with band energies, 2 runs (44 atoms, 18 k-points): 27 s (bands at 45 k-points) and 38 s (bands at 95 k-points) on 16 vCPUs (AMD EPYC).", "Our DFT code, r²SCAN+SOC single point with band energies (44 atoms, 12 k-points, bands at 13 k-points): 52 s on 16 vCPUs (AMD EPYC).", "Together these used 54 vCPU-minutes."]}}